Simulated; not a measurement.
{"formula": "Ge", "space_group": "Fd-3m", "property": "shifts of the vibrations at Γ with pressure", "method": {"name": "harmonic modes at Γ, from force constants by perturbation theory in r²SCAN, in cells with 2% less and more volume, with the shape and atoms relaxed", "program": "The DFT code, with our own scripts for the modes and their slopes", "known_error": "In our tests on 14 insulators without moments, half of 62 measured slopes, all under 10 cm⁻¹ per GPa, were met within 0.4, and nine in ten within 1.1."}, "notes": ["A Grüneisen parameter is −d ln ν/d ln V, and a slope is that times the frequency over the bulk modulus, both at zero pressure and 0 K.", "In our tests, two codes' Grüneisen parameters differed by up to 0.15 for lines above 170 cm⁻¹, and mostly by up to 0.4 for those from 90 to 150, and none under 90 was compared. For a line near 90 cm⁻¹ that pressure softens fast, they were −5.9 and −4.4.", "Polar modes are taken at their transverse frequencies."], "values": {"highest_mode_slope_cm-1_per_GPa": 5.0, "highest_mode_gruneisen_parameter": 1.09, "least_gruneisen_parameter_of_modes_from_50_cm-1": -0.3, "modes": [{"frequency_cm-1": 70, "symmetry": "T2g", "allowed_in": "Raman", "gruneisen_parameter": -0.3, "slope_cm-1_per_GPa": -0.4}, {"frequency_cm-1": 77, "symmetry": "T1g", "allowed_in": "neither Raman nor infrared", "gruneisen_parameter": 0.0, "slope_cm-1_per_GPa": 0.0}, {"frequency_cm-1": 78, "symmetry": "Eg", "allowed_in": "Raman", "gruneisen_parameter": 0.0, "slope_cm-1_per_GPa": 0.0}, {"frequency_cm-1": 88, "symmetry": "T2u", "allowed_in": "neither Raman nor infrared", "gruneisen_parameter": 0.1, "slope_cm-1_per_GPa": 0.1}, {"frequency_cm-1": 88, "symmetry": "T1g", "allowed_in": "neither Raman nor infrared", "gruneisen_parameter": -0.1, "slope_cm-1_per_GPa": -0.1}, {"frequency_cm-1": 95, "symmetry": "Eu", "allowed_in": "neither Raman nor infrared", "gruneisen_parameter": 0.2, "slope_cm-1_per_GPa": 0.4}, {"frequency_cm-1": 98, "symmetry": "T2u", "allowed_in": "neither Raman nor infrared", "gruneisen_parameter": 0.0, "slope_cm-1_per_GPa": -0.1}, {"frequency_cm-1": 98, "symmetry": "T1u", "allowed_in": "infrared", "gruneisen_parameter": 0.1, "slope_cm-1_per_GPa": 0.2}, {"frequency_cm-1": 100, "symmetry": "T2g", "allowed_in": "Raman", "gruneisen_parameter": -0.3, "slope_cm-1_per_GPa": -0.5}, {"frequency_cm-1": 100, "symmetry": "T1g", "allowed_in": "neither Raman nor infrared", "gruneisen_parameter": 0.0, "slope_cm-1_per_GPa": -0.1}, {"frequency_cm-1": 104, "symmetry": "A2g", "allowed_in": "neither Raman nor infrared", "gruneisen_parameter": 0.0, "slope_cm-1_per_GPa": 0.0}, {"frequency_cm-1": 106, "symmetry": "T1u", "allowed_in": "infrared", "gruneisen_parameter": 0.0, "slope_cm-1_per_GPa": 0.0}, {"frequency_cm-1": 156, "symmetry": "T1u", "allowed_in": "infrared", "gruneisen_parameter": 1.1, "slope_cm-1_per_GPa": 2.8}, {"frequency_cm-1": 159, "symmetry": "T2g", "allowed_in": "Raman", "gruneisen_parameter": 1.2, "slope_cm-1_per_GPa": 3.2}, {"frequency_cm-1": 166, "symmetry": "A2u", "allowed_in": "neither Raman nor infrared", "gruneisen_parameter": 0.9, "slope_cm-1_per_GPa": 2.4}, {"frequency_cm-1": 173, "symmetry": "Eu", "allowed_in": "neither Raman nor infrared", "gruneisen_parameter": 1.1, "slope_cm-1_per_GPa": 3.1}, {"frequency_cm-1": 187, "symmetry": "A1g", "allowed_in": "Raman", "gruneisen_parameter": 1.28, "slope_cm-1_per_GPa": 3.8}, {"frequency_cm-1": 190, "symmetry": "T2g", "allowed_in": "Raman", "gruneisen_parameter": 1.12, "slope_cm-1_per_GPa": 3.4}, {"frequency_cm-1": 208, "symmetry": "Eg", "allowed_in": "Raman", "gruneisen_parameter": 1.25, "slope_cm-1_per_GPa": 4.2}, {"frequency_cm-1": 215, "symmetry": "T2u", "allowed_in": "neither Raman nor infrared", "gruneisen_parameter": 1.21, "slope_cm-1_per_GPa": 4.2}, {"frequency_cm-1": 222, "symmetry": "T1u", "allowed_in": "infrared", "gruneisen_parameter": 1.02, "slope_cm-1_per_GPa": 3.6}, {"frequency_cm-1": 230, "symmetry": "A1g", "allowed_in": "Raman", "gruneisen_parameter": 1.19, "slope_cm-1_per_GPa": 4.4, "kinetic_energy_and_motion": "stretches Ge–Ge"}, {"frequency_cm-1": 233, "symmetry": "A2u", "allowed_in": "neither Raman nor infrared", "gruneisen_parameter": 0.89, "slope_cm-1_per_GPa": 3.3}, {"frequency_cm-1": 233, "symmetry": "T2g", "allowed_in": "Raman", "gruneisen_parameter": 1.5, "slope_cm-1_per_GPa": 5.6, "kinetic_energy_and_motion": "stretches Ge–Ge"}, {"frequency_cm-1": 241, "symmetry": "A2u", "allowed_in": "neither Raman nor infrared", "gruneisen_parameter": 1.5, "slope_cm-1_per_GPa": 5.8, "kinetic_energy_and_motion": "stretches Ge–Ge"}, {"frequency_cm-1": 244, "symmetry": "T1g", "allowed_in": "neither Raman nor infrared", "gruneisen_parameter": 1.46, "slope_cm-1_per_GPa": 5.7, "kinetic_energy_and_motion": "stretches Ge–Ge"}, {"frequency_cm-1": 246, "symmetry": "T1u", "allowed_in": "infrared", "gruneisen_parameter": 1.42, "slope_cm-1_per_GPa": 5.6, "kinetic_energy_and_motion": "stretches Ge–Ge"}, {"frequency_cm-1": 261, "symmetry": "Eu", "allowed_in": "neither Raman nor infrared", "gruneisen_parameter": 1.32, "slope_cm-1_per_GPa": 5.5, "kinetic_energy_and_motion": "stretches Ge–Ge"}, {"frequency_cm-1": 268, "symmetry": "T2u", "allowed_in": "neither Raman nor infrared", "gruneisen_parameter": 1.2, "slope_cm-1_per_GPa": 5.2, "kinetic_energy_and_motion": "stretches Ge–Ge"}, {"frequency_cm-1": 269, "symmetry": "A1g", "allowed_in": "Raman", "gruneisen_parameter": 1.16, "slope_cm-1_per_GPa": 5.0, "kinetic_energy_and_motion": "stretches Ge–Ge"}, {"frequency_cm-1": 270, "symmetry": "T1u", "allowed_in": "infrared", "gruneisen_parameter": 1.25, "slope_cm-1_per_GPa": 5.5, "kinetic_energy_and_motion": "stretches Ge–Ge"}, {"frequency_cm-1": 272, "symmetry": "Eu", "allowed_in": "neither Raman nor infrared", "gruneisen_parameter": 1.21, "slope_cm-1_per_GPa": 5.3, "kinetic_energy_and_motion": "stretches Ge–Ge"}, {"frequency_cm-1": 273, "symmetry": "Eg", "allowed_in": "Raman", "gruneisen_parameter": 1.27, "slope_cm-1_per_GPa": 5.6, "kinetic_energy_and_motion": "stretches Ge–Ge"}, {"frequency_cm-1": 275, "symmetry": "T2g", "allowed_in": "Raman", "gruneisen_parameter": 1.14, "slope_cm-1_per_GPa": 5.0, "kinetic_energy_and_motion": "stretches Ge–Ge"}, {"frequency_cm-1": 278, "symmetry": "T2g", "allowed_in": "Raman", "gruneisen_parameter": 1.43, "slope_cm-1_per_GPa": 6.4, "kinetic_energy_and_motion": "stretches Ge–Ge"}, {"frequency_cm-1": 280, "symmetry": "T1g", "allowed_in": "neither Raman nor infrared", "gruneisen_parameter": 1.3, "slope_cm-1_per_GPa": 5.8, "kinetic_energy_and_motion": "stretches Ge–Ge"}, {"frequency_cm-1": 281, "symmetry": "T1u", "allowed_in": "infrared", "gruneisen_parameter": 1.12, "slope_cm-1_per_GPa": 5.1, "kinetic_energy_and_motion": "stretches Ge–Ge"}, {"frequency_cm-1": 282, "symmetry": "A1u", "allowed_in": "neither Raman nor infrared", "gruneisen_parameter": 1.59, "slope_cm-1_per_GPa": 7.2, "kinetic_energy_and_motion": "stretches Ge–Ge"}, {"frequency_cm-1": 284, "symmetry": "Eg", "allowed_in": "Raman", "gruneisen_parameter": 1.37, "slope_cm-1_per_GPa": 6.3, "kinetic_energy_and_motion": "stretches Ge–Ge"}, {"frequency_cm-1": 285, "symmetry": "T2u", "allowed_in": "neither Raman nor infrared", "gruneisen_parameter": 1.64, "slope_cm-1_per_GPa": 7.5, "kinetic_energy_and_motion": "stretches Ge–Ge"}, {"frequency_cm-1": 287, "symmetry": "T2g", "allowed_in": "Raman", "gruneisen_parameter": 1.09, "slope_cm-1_per_GPa": 5.0, "kinetic_energy_and_motion": "stretches Ge–Ge"}], "bulk_modulus_GPa": 62}, "measured": ["Measured on Ge (4-coordinated, Fd-3m): bulk modulus 75 GPa.", "Measured on Ge (diamond, Fd-3m): bulk modulus 77.2 GPa (298 K).", "Measured on Ge (diamond, Fd-3m): bulk modulus 75 GPa (single crystal, adiabatic)."], "structure": {"origin_choice": 2, "cell": {"a": 15.249}, "sites": [["Ge", "8a", 0.125, 0.125, 0.125], ["Ge", "32e", 0.2169, 0.2169, 0.2169], ["Ge", "96g", 0.0674, 0.0674, 0.3704]], "relaxed_in": "r²SCAN", "starting_structure": "a calculated one from the Materials Project"}, "ground_state": {"method": "r²SCAN", "program": "dft", "energy_above_hull_meV_per_atom": 45, "magnetic_order": "none"}, "notes_on_the_results": {"notes": ["A separate calculation of its harmonic spectrum, by frozen waves, found no imaginary mode at its own wavevectors.", "The remaining notes are on the crystal's structure and ground state.", "Another structure of this formula, a measured one (COD 9011999) in space group Fd-3m too but with its atoms arranged differently, lies 44 meV per atom below the crystal.", "At its size, the gap in r²SCAN is typically 20 to 40% too narrow, by our tests, and can be under half the real one."]}, "run_times": {"this_property": ["r²SCAN relaxation in a fixed cell, 3 runs (34 atoms, 4×4×4 k-mesh): from 17 s (2 steps) to 28 s (3 steps) on 16 vCPUs (AMD EPYC), summing to 72 s.", "r²SCAN DFPT Γ-point phonons with their ground state, 3 runs (34 atoms, 3×3×3 k-mesh): 2.0 to 2.8 min each on 16 vCPUs (AMD EPYC), summing to 7.3 min.", "Together these used 2.3 vCPU-hours."]}}